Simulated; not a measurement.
{"formula": "Ir2VTe6", "space_group": "C2/m", "property": "band gap", "method": {"name": "HSE06, without phonons or spin–orbit coupling", "program": "dft", "known_error": "In our tests on 44 magnetic insulators of 3d metals, HSE06 missed the measured gap, mostly an edge of absorption, by 0.7 eV on average, and was usually too wide."}, "notes": ["Whether the gap is direct is judged in the zone of the magnetic cell, which is twice as large as the crystal's primitive cell and folds its bands.", "Spin–orbit coupling, which is left out, may narrow or close this gap.", "In our tests on 257 tellurides, it took 0.2 eV off the gap in the median, and up to 0.6.", "HSE06 can open a false gap in a magnetic chalcogenide, pnictide or intermetallic compound of V, Cr, Fe, Co or Ni that is really a metal, or make a real gap far too wide: in one of our tests three times the measured one.", "HSE06 with spin–orbit coupling isn't set up here for magnets.", "The remaining notes are on the crystal's structure and ground state.", "A non-collinear magnetic order, of which none was calculated, may be lower.", "r²SCAN can give a metal moments that are too large, or that the real one lacks, and can choose the wrong order."], "values": {"band_gap_eV": 0.13, "gap_type": "indirect", "least_direct_gap_eV": 0.24, "band_gap_with_spin_orbit_eV": null}, "structure": {"cell": {"a": 20.133, "b": 4.05, "c": 5.53, "beta": 90.97}, "sites": [["Ir", "4i", 0.3382, 0, 0.4768], ["V", "2a", 0, 0, 0], ["Te", "4i", 0.1205, 0, 0.7908], ["Te", "4i", 0.2148, 0, 0.2736], ["Te", "4i", 0.4545, 0, 0.7062]], "relaxed_in": "r²SCAN", "starting_structure": "a calculated one from the Open Quantum Materials Database"}, "ground_state": {"method": "r²SCAN", "program": "dft", "energy_above_hull_meV_per_atom": 31, "band_gap_eV": 0.0, "band_gap_with_spin_orbit_eV": 0.0, "magnetic_order": "antiferromagnetic"}, "run_times": {"this_property": ["HSE06 single point with band energies, 6 runs (18 atoms, 48 k-points, spin-polarised): from 70 s (bands at 9 k-points) to 87 s (bands at 15 k-points) on 32 vCPUs (AMD EPYC), summing to 7.9 min.", "PBEsol+U single point, 2 runs (18 atoms, 10 k-points, spin-polarised): 13 to 14 s each on 4 vCPUs (AMD EPYC).", "PBEsol+U search for the lowest filling of the orbitals (18 atoms, 10 k-points, spin-polarised, light settings): 39 s on 4 vCPUs (AMD EPYC).", "Together these used 4.3 vCPU-hours."]}}